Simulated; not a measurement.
{"material": "amorphous As₂₂Ga₂₀Se₃₆S₂₂", "nominal_atomic_percent": {"As": 22.0, "Ga": 20.0, "S": 22.0, "Se": 36.0}, "how_its_cells_were_made": "A learned potential (a NEP) cooled 6 melts of about 100 atoms (starting temperature 1200 K) at 0.7 K/ps, under 0.3 GPa, and another, PET-MAD, annealed them. VASP, in r²SCAN+rVV10 without spin, then relaxed each glass's atoms and volume at 0 K. The melts were cooled under a load, which was chosen to bring six trial glasses near their measured densities. So fast a quench leaves more disorder than a real glass has, and the composition may really crystallise or unmix.", "cell": "Number 5 of 6. One cell's values scatter about the glass's.", "atoms_in_the_cell": {"As": 22, "Ga": 20, "S": 22, "Se": 36}, "structure": {"method": "A learned potential's quench, last relaxed in r²SCAN+rVV10 by our DFT code.", "cubic_cell_side_angstrom": 13.788, "positions_angstrom": {"As": [[9.27, 5.68, 12.33], [8.2, 9.41, 12.63], [9.77, 10.34, 10.87], [2.84, 9.86, 9.83], [2.52, 6.16, 1.61], [2.78, 12.64, 13.63], [0.44, 11.06, 7.6], [6.74, 4.5, 2.67], [9.57, 13.11, 5.93], [11.46, 10.91, 4.52], [11.75, 5.41, 11.65], [3.52, 1.79, 9.53], [11.0, 11.64, 12.63], [13.24, 12.44, 11.96], [6.38, 13.19, 7.26], [6.6, 1.7, 4.65], [5.82, 11.86, 13.21], [4.15, 6.66, 3.81], [3.93, 0.68, 1.26], [9.8, 13.45, 0.28], [8.78, 13.68, 10.14], [8.27, 2.94, 0.18]], "Ga": [[2.71, 3.09, 12.32], [13.16, 0.28, 5.27], [1.48, 11.1, 4.17], [13.76, 7.48, 3.58], [4.49, 13.14, 4.48], [2.72, 7.04, 11.62], [11.56, 5.42, 1.58], [10.15, 10.4, 2.38], [7.05, 6.58, 7.04], [10.64, 6.53, 5.27], [13.18, 12.33, 1.55], [7.7, 8.18, 3.86], [7.65, 10.21, 7.14], [4.27, 9.72, 6.47], [4.67, 4.87, 9.27], [11.54, 2.0, 10.4], [13.27, 4.03, 4.44], [11.99, 4.89, 7.9], [0.88, 4.6, 9.4], [10.18, 7.68, 8.49]], "S": [[4.1, 10.97, 0.62], [8.14, 2.89, 3.49], [5.54, 10.72, 8.0], [9.47, 1.87, 9.43], [3.0, 0.54, 3.29], [7.92, 8.29, 8.37], [4.68, 3.15, 11.0], [1.44, 8.91, 11.27], [6.59, 13.46, 3.7], [11.53, 7.13, 3.19], [11.33, 4.4, 5.74], [8.3, 6.31, 5.07], [12.06, 12.9, 3.49], [4.4, 0.22, 6.63], [9.2, 11.82, 7.78], [1.37, 11.49, 1.99], [6.13, 3.38, 0.77], [1.16, 12.57, 5.95], [13.54, 9.63, 4.68], [4.36, 13.06, 11.97], [8.73, 12.05, 1.6], [11.19, 8.25, 6.55]], "Se": [[8.15, 1.31, 6.5], [2.78, 3.75, 8.12], [11.73, 3.16, 12.5], [12.39, 6.69, 13.52], [13.07, 2.86, 8.72], [9.88, 5.36, 8.89], [12.17, 13.44, 10.11], [8.92, 8.48, 1.85], [1.32, 5.02, 11.74], [13.68, 6.49, 8.42], [6.63, 4.47, 8.01], [13.22, 0.29, 13.72], [11.4, 8.71, 10.34], [4.76, 7.32, 6.27], [6.42, 0.16, 9.54], [1.14, 8.03, 1.53], [1.68, 11.99, 9.44], [12.54, 3.43, 2.25], [4.44, 7.09, 9.97], [8.03, 3.79, 11.71], [11.95, 10.34, 0.66], [1.06, 5.82, 4.82], [4.67, 4.29, 3.92], [1.74, 1.32, 11.03], [5.8, 7.7, 2.51], [2.02, 9.16, 7.47], [9.14, 5.35, 0.94], [7.99, 0.39, 12.59], [7.6, 7.25, 11.76], [0.74, 2.15, 5.2], [6.31, 10.28, 11.43], [3.89, 10.67, 4.29], [11.43, 0.48, 6.86], [7.62, 10.33, 4.8], [2.53, 2.63, 0.83], [3.99, 6.72, 13.66]]}}, "density": {"method": "The volume that VASP's r²SCAN+rVV10 gave after the learned potential's quench.", "known_error": "It was about 4% under the measured density in 32 chalcogenide glasses and films.", "g_per_cm3": 4.18}, "thermal_conductivity": {"method": "Calculated by the harmonic theory of Allen and Feldman, in r²SCAN+rVV10 without spin, by our plane-wave PAW DFT code. That relaxed the cell's atoms again at its volume, to 0.003 eV/Å, and found its force constants by perturbation theory, at 420 eV and Γ. They were interpolated to 4×4×4 wavevectors. The long-ranged forces of the Born charges are left out in this cell, where the filled and empty levels at that k-point, which may be a defect's, lie within 0.5 eV, and the levels there are smeared by 0.05 eV. A mode's diffusivity sums its couplings to the others by the heat flux, and we gave that sum's delta function a Gaussian's standard deviation of 0.48 meV, which is four spacings of the lower half of the modes. The modes have Bose–Einstein statistics, and the structure is frozen at every temperature. Anharmonicity, the long free paths of sound waves, any electrons' heat and a film's interfaces are left out.", "known_error": "It usually reads low, and it failed its check on changes. For about 35 chalcogenide glasses and films at room temperature, it gave a median of about 0.75 of the measured value, and 0.6 to 1.15 for eight in ten. Most bulk selenides read about 0.7, as did Ge₂Sb₂Te₅, the best-measured film, while one laboratory's films and two Te-rich glasses mostly read high. It followed the changes among bulk Ge–Ga–Se glasses, but among like tellurides it did worse than assuming none. Other temperatures are unchecked, and many such glasses soften or crystallise below 600 K.", "at_300_k_w_per_m_k": 0.197, "along_x_y_and_z_at_300_k_w_per_m_k": [0.187, 0.197, 0.206], "by_temperature_w_per_m_k": {"100 K": 0.173, "150 K": 0.186, "200 K": 0.192, "250 K": 0.195, "300 K": 0.197, "400 K": 0.199, "500 K": 0.199, "600 K": 0.2}}, "run_times": ["r²SCAN+rVV10 relaxation, perturbation theory and Allen–Feldman sums in our DFT code (100 atoms): 1,995 s on 16 vCPUs (AMD EPYC)."]}